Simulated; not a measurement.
{"formula": "(NH4)2NaGaF6", "space_group": "Fm-3m", "property": "large polarons", "method": {"name": "r²SCAN, by Fröhlich's model and Feynman's solution of it, from the band masses, the Born charges and the vibrations at Γ", "program": "dft", "known_error": "In our tests on six simple semiconductors and halides, the electrons' coupling lay within 20% of the value that follows from measurements in five (listed by Devreese, arXiv:cond-mat/0004497) and was half of it in CuCl (whose measured phonon we took from memory), and holes, edges of d or f bands and compounds of Pb, Bi or Po weren't tested."}, "notes": ["Masses are in electron masses, at the polar phonons' energy from each band edge, and α is the Fröhlich coupling. The model leaves out short-range forces, which can trap a carrier whatever its α.", "The remaining notes are on the crystal's structure and ground state.", "The gap in r²SCAN is typically 20 to 30% too narrow, by our tests."], "caution": "Some of these results are doubtful; see the notes after them.", "structure": {"cell": {"a": 8.467}, "sites": [["Na", "4a", 0, 0, 0], ["Ga", "4b", 0.5, 0.5, 0.5], ["N", "8c", 0.25, 0.25, 0.25], ["H", "32f", 0.3195, 0.3195, 0.3195], ["F", "24e", 0.2762, 0, 0]], "relaxed_in": "r²SCAN", "starting_structure": "a calculated one from the Materials Project"}, "values": {"electron_frohlich_coupling": null, "electron_polaron_binding_meV": null, "electron_polaron_mass_m_e": null, "hole_frohlich_coupling": null, "hole_polaron_binding_meV": null, "hole_polaron_mass_m_e": null, "mean_longitudinal_polar_phonon_meV": null}, "ground_state": {"method": "r²SCAN", "program": "dft", "energy_above_hull_meV_per_atom": 0, "magnetic_order": "none"}, "notes_on_the_results": {"notes": ["A vibration at Γ is imaginary, at 326i cm⁻¹, so the crystal would distort. That vibration's kinetic energy is 96% H.", "ε∞ is 2.08. What follows is for the undistorted crystal, and leaves out any vibration that stays imaginary with the long wave's own field. By the others, 1/ε∞ − 1/ε₀, as a mean over directions, is 0.334. The longitudinal polar modes that screen most lie between 29 and 66 meV. Of all this, only ε∞ counts as a value.", "Electrons, at Γ: the conductivity mass is 0.55, and α uses ⟨√m⟩² = 0.55. Summed over the polar modes, α is 4.17, and with a mean phonon of 51 meV the length √(ħ/2mω) is 11.6 Å. The polaron is bound by 228 meV, and its mass is 1.5. None of these numbers for the electrons counts as a value, since the crystal would distort.", "Holes, at Γ: the conductivity mass is 6.2, and α uses ⟨√m⟩² = 7.1, over 3 bands. Summed over the polar modes, α is 14.95, and with a mean phonon of 51 meV the length √(ħ/2mω) is 3.2 Å. The polaron is bound by 1370 meV, and its mass is 6900. The bands' mixing, which is left out, would make the polaron heavier. By direction and band, the masses run from about 3.2 to 63 or more, so one mass stands for them only roughly. The polaron's binding and mass are unsure, since so strongly coupled a carrier may well trap itself and hop, which a large polaron's model doesn't describe. None of these numbers for the holes counts as a value, since the crystal would distort."]}, "run_times": {"this_property": ["r²SCAN DFPT Γ-point phonons, permittivity and Born charges with their ground state (18 atoms, 4×4×4 k-mesh, further k-points of its own for the field's response): 15 s on 16 vCPUs (AMD EPYC).", "r²SCAN single point with band energies (18 atoms, 4×4×4 k-mesh, bands at 49 k-points): 8 s on 4 vCPUs (AMD EPYC).", "Together these used 4.5 vCPU-minutes."]}}